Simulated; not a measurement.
{"series": "Guests put into the same voids of amorphous Ta₇₅Si₂₅, in which only the guest changes", "guest": "P", "host": "amorphous Ta₇₅Si₂₅", "what": "One extra P atom, put in turn into each cell's roomiest void and the roomiest that lies 4.5 Å or more from that, and the lowest way that was found out of the place in which it comes to rest. That can be the site of a host atom, which it has pushed away. These are single hops, often uphill or with neighbours moving too, and not a path across the film.", "method": "Plane-wave PAW DFT in our DFT code, in neutral cells at the host's own lattice, with a Gaussian smearing of 0.1 eV and no vibrational terms. r²SCAN relaxed the atoms to about 0.025 eV/Å, and ran climbing-image elastic bands to 0.06, at the one k-point (¼, ¼, ¼) and without the program's default test that a top has only one unstable direction. Its energies are single points with a search for lower electronic states, on a shifted 2×2×2 mesh, with a smooth cutoff centred on 510 eV, and are extrapolated to no smearing. PBEsol and RPBE have the same structures, scaled to the host's volume in that functional, with no relaxation or search of their own, so a very low barrier can come out negative. They start from r²SCAN's state, or for a foreign guest from V to Ni afresh, with a moment on it.", "search": "The learned potential PET-MAD-S 1.6 let the guest fall, up to six times, to any lower state that it found within 2 Å or behind a barrier under 0.3 eV. It then pulled it in up to 16 directions until it rested in a well 2 Å or more away, and relaxed up to six of those paths. r²SCAN ran up to four of the lowest. From r²SCAN's start, another learned potential then made bands to up to 32 points around the guest, and r²SCAN ran up to three of the lowest. Where r²SCAN met a lower start, both searches proposed again from there, for up to six rounds in all. r²SCAN's lowest band from the last start that moves the guest 1.8 Å or more is given, with any that ends in a well preferred.", "definitions": "The solution energy is the cell's with the guest, less the host's and that of an atom of the guest's element. Where the host relaxed to a lower state once the guest was taken out, that state is the reference (host_settled_by_eV). The barrier is the path's top over its start, and the top over the element is the sum of those two. Any settling of the glass along the path counts in its top and end. An element's reference is its crystal, relaxed in each functional: black P, which swells by over 30% in RPBE. A rate is (kT/h) exp(−barrier/kT), with that prefactor assumed, for a guest that is already at the start. It ignores the hop back, and so is no rate of diffusion. Neighbours lie within 0.45 Å of the sum of the two covalent radii. Charges and volumes are Bader's, and are null where the program warned of unstable basins at or beside the guest, and for Be, whose charges proved erratic. Moments are Hirshfeld's, and in a host that is otherwise no magnet a small one on the cell alone may be an artefact. atoms_near lists those within 3.6 Å of the guest, by their x, y and z from it in Å. band is at the one k-point, and gives each image's distance of the guest from its start in Å, and its energy in eV. Of the other bands, an unfinished one was usually stopped as too high, so its top is no saddle, and one to no well ends under 0.05 eV below its top. band's_warnings are the program's own codes. estimated_change_at_a_relaxed_volume_eV comes from the pressures and the bulk modulus, and isn't included in any value.", "lab_check": "This missed its check. It rests on three loose measurements of Cu's activation energy, with a mark of 25% on average. The last probably includes the energy of solution, and our mean top over the element is 58% under it. We found no value that we could use for amorphous Ta–N, Ta–Si–N, Ti–Si–N, W–N or a carbide. In 32 scored cases in metallic glasses the same barrier was on average 53% off, and too low in all. So these single hops' barriers and rates shouldn't be taken for those of long-range diffusion. No solution energy was checked.", "known_errors": "Sites differ, so in nitrides and carbides a case's mean solution energy has a standard error of about 0.24 eV (34% of its typical size), and its mean barrier one of 0.23 eV (18%). In other hosts those are 0.16 eV (26%) and 0.18 eV (16%). A missed path leaves a barrier too high, and a missed site leaves a solution energy too high and usually its barrier too low. A settling of the glass that no run exposed counts as binding, and leaves a solution energy too low. The later rounds of the search lowered the first round's top by over 0.1 eV in 161 of 791 voids. In 5% of hops the motion across the top is chiefly the host's, so the barrier of the guest's own step may differ. In 15 cases, a search twice as hard from another seed moved 90 solution energies by a mean of 0.24 eV (31% of their mean size): 22 down and 14 up by over 0.1 eV, and at worst by 2.0. It moved 88 barriers by a mean of 0.29 eV (22% of their mean size): 22 down and 24 up by over 0.1 eV, and at worst by 2.5. It moved those 15 cases' mean barriers by a mean of 0.16 eV (12% of their mean size). Going from the one k-point to the mesh moved 1309 barriers of voids and vacancies by a mean of 0.05 eV (5% of their mean size), and a 3×3×3 mesh then moved 16 voids' barriers by a mean of 0.02 eV (1% of their mean size). VASP's r²SCAN, on the same structures, differed from 23 barriers by a mean of 0.005 eV (0.5% of their mean size). The test of a top's order left 13 voids' barriers unchanged, 12 of them in metallic glasses. Three more, in trial cells of nitrides, gave no comparison, as the repeat found a lower start. No larger cell was tried.", "the_host": {"cells": "3 periodic cells with no surface, chosen from four or five for a low energy and no strong Bragg peak, though so small a cell can be partly ordered or demixed. Learned potentials quenched them from the melt (NEP89, under 1 GPa, at about 4 and 60 K/ps). The learned PET-MAD-S 1.6 annealed each briefly and kept whichever of 770 or more local disturbances, swaps of unlike atoms among them, lowered it, and r²SCAN relaxed it to about zero stress. Such a glass can still settle further, and a deposited film can be more porous, less pure or crystalline.", "atoms_in_a_cell": {"Si": 25, "Ta": 75}, "in_r²SCAN_without_spin": {"density_g_cm3": 13.92, "one_cell's_rough_bulk_modulus_GPa": 210, "states_at_the_Fermi_level_per_eV_and_atom": 0.59, "mean_Bader_charges_e": {"Si": -1.31, "Ta": 0.44}}}, "over_the_voids": {"solution_energy_eV": {"count": 6, "r²SCAN's_range": [-2.1], "r²SCAN's_standard_error": 0.22, "methods'_agreement_beyond_0.05_eV": {"on_each_member's_sign": {"agree": 6, "disagree": 0}, "on_each_pair's_order": {"agree": 14, "disagree": 0, "too_close_to_tell": 1}}}, "barrier_eV": {"count": 6, "r²SCAN's_range": [0.74], "r²SCAN's_standard_error": 0.38, "methods'_agreement_beyond_0.05_eV": {"on_each_member's_sign": {"agree": 6, "disagree": 0}, "on_each_pair's_order": {"agree": 13, "disagree": 0, "too_close_to_tell": 2}}}, "top_over_the_element_eV": {"count": 6, "r²SCAN's_range": [-0.95], "r²SCAN's_standard_error": 0.49, "methods'_agreement_beyond_0.05_eV": {"on_each_member's_sign": {"agree": 3, "disagree": 0, "too_close_to_tell": 3}, "on_each_pair's_order": {"agree": 13, "disagree": 0, "too_close_to_tell": 2}}}}, "voids": [{"cell": 1, "solution_energy_eV": {"r²SCAN": -1.21, "PBEsol": -1.39, "RPBE": -1.04}, "barrier_eV": {"r²SCAN": 1.49, "PBEsol": 1.42, "RPBE": 1.35}, "top_over_the_element_eV": {"r²SCAN": 0.29, "PBEsol": 0.03, "RPBE": 0.32}, "end_over_start_eV": {"r²SCAN": 1.31, "PBEsol": 1.27, "RPBE": 1.2}, "log10_of_the_hop's_rate_per_s": {"100 °C": {"r²SCAN": -7.3, "PBEsol": -6.3, "RPBE": -5.4, "spread": 1.9}, "400 °C": {"r²SCAN": 2.0, "PBEsol": 2.5, "RPBE": 3.0, "spread": 1.0}}, "in_r²SCAN": {"start's_distance_from_the_void_Å": 0.2, "at_the_start": {"neighbours": {"Si": {"count": 2, "shortest_Å": 2.43, "mean_Å": 2.47}, "Ta": {"count": 7, "shortest_Å": 2.39, "mean_Å": 2.56}}, "charge_e": -1.67, "volume_Å³": 15.9, "moment_μB": 0.0}, "host_atoms_displaced_over_1_Å_at_the_start": {}, "rise_in_the_cell's_pressure_on_insertion_GPa": 1.29, "estimated_change_at_a_relaxed_volume_eV": {"solution_energy": -0.04, "barrier": -0.03}, "at_the_top": {"neighbours": {"Si": {"count": 1, "shortest_Å": 2.57, "mean_Å": 2.57}, "Ta": {"count": 7, "shortest_Å": 2.31, "mean_Å": 2.54}}, "charge_e": -1.6, "volume_Å³": 16.5, "moment_μB": 0.0, "atoms_near": "Ta -2.18 0.12 0.77; Ta 2.06 -1.10 -0.63; Ta 0.59 1.58 -1.73; Ta 0.24 -2.05 1.27; Ta 1.80 1.07 1.33; Si -0.71 2.44 0.34; Ta -0.73 -1.73 -1.76; Ta -0.39 0.22 3.09; Si 0.88 -0.40 -3.17"}, "moving_most_across_the_top": "the guest", "at_the_end": {"neighbours": {"Ta": {"count": 7, "shortest_Å": 2.36, "mean_Å": 2.55}}, "charge_e": -1.61, "volume_Å³": 16.9, "moment_μB": 0.0}, "jump_Å": 3.13, "neighbours_left_behind": 6, "other_atoms_that_moved_over_1_Å": [], "band": [[0.0, 0.0], [0.4, 0.41], [1.0, 1.38], [1.4, 1.33], [1.8, 1.02], [2.0, 1.15], [2.3, 1.47], [2.5, 1.63], [2.8, 1.49], [3.1, 1.37], [3.1, 1.33]], "other_bands'_tops_eV": ["1.76", "1.76", "1.76", "1.80 (unfinished)", "1.80 (unfinished)"], "moved_with_spin": false, "rise_in_the_cell's_pressure_from_start_to_top_GPa": 0.41}}, {"cell": 1, "solution_energy_eV": {"r²SCAN": -1.4, "PBEsol": -1.59, "RPBE": -1.22}, "barrier_eV": {"r²SCAN": 1.28, "PBEsol": 1.2, "RPBE": 1.09}, "top_over_the_element_eV": {"r²SCAN": -0.11, "PBEsol": -0.39, "RPBE": -0.13}, "end_over_start_eV": {"r²SCAN": 0.75, "PBEsol": 0.8, "RPBE": 0.69}, "log10_of_the_hop's_rate_per_s": {"100 °C": {"r²SCAN": -4.4, "PBEsol": -3.3, "RPBE": -1.8, "spread": 2.6}, "400 °C": {"r²SCAN": 3.5, "PBEsol": 4.2, "RPBE": 5.0, "spread": 1.5}}, "in_r²SCAN": {"start's_distance_from_the_void_Å": 6.4, "at_the_start": {"neighbours": {"Si": {"count": 1, "shortest_Å": 2.57, "mean_Å": 2.57}, "Ta": {"count": 7, "shortest_Å": 2.39, "mean_Å": 2.48}}, "charge_e": -1.72, "volume_Å³": 16.0, "moment_μB": 0.0, "atoms_near": "Ta 0.46 2.23 0.74; Ta 1.50 -0.89 -1.65; Ta -1.62 -1.55 -0.90; Ta -0.28 -0.06 2.43; Ta -0.31 1.41 -2.04; Si 0.64 -2.46 0.39; Ta -2.29 1.15 0.36; Ta 2.25 -0.29 1.26; Si 2.10 1.76 -1.26"}, "host_atoms_displaced_over_1_Å_at_the_start": {}, "rise_in_the_cell's_pressure_on_insertion_GPa": 1.39, "estimated_change_at_a_relaxed_volume_eV": {"solution_energy": -0.05, "barrier": -0.02}, "at_the_top": {"neighbours": {"Si": {"count": 1, "shortest_Å": 2.5, "mean_Å": 2.5}, "Ta": {"count": 5, "shortest_Å": 2.36, "mean_Å": 2.45}}, "charge_e": -1.44, "volume_Å³": 17.1, "moment_μB": 0.0}, "moving_most_across_the_top": "the guest", "at_the_end": {"neighbours": {"Si": {"count": 1, "shortest_Å": 2.34, "mean_Å": 2.34}, "Ta": {"count": 7, "shortest_Å": 2.35, "mean_Å": 2.58}}, "charge_e": -1.67, "volume_Å³": 16.7, "moment_μB": 0.0}, "jump_Å": 3.09, "neighbours_left_behind": 5, "other_atoms_that_moved_over_1_Å": [], "band": [[0.0, 0.0], [0.1, 0.16], [0.1, 0.29], [0.5, 0.53], [1.1, 0.77], [1.6, 0.69], [2.1, 0.9], [2.6, 1.33], [2.9, 1.03], [3.1, 0.84]], "other_bands'_tops_eV": ["1.34", "1.51 (unfinished)", "1.51 (unfinished)", "1.51 (unfinished)", "1.63 (unfinished)"], "moved_with_spin": false, "rise_in_the_cell's_pressure_from_start_to_top_GPa": 0.23}}, {"cell": 2, "took_the_site_of_a_host_atom": "Si", "doubts": ["Some of these results are doubtful; see the notes after them."], "solution_energy_eV": {"PBEsol": -0.68, "RPBE": -0.38}, "barrier_eV": {"PBEsol": 3.05, "RPBE": 2.93}, "top_over_the_element_eV": {"PBEsol": 2.36, "RPBE": 2.54}, "end_over_start_eV": {"PBEsol": 2.9, "RPBE": 2.85}, "log10_of_the_hop's_rate_per_s": {"100 °C": {"r²SCAN": -30.7, "PBEsol": -28.2, "RPBE": -26.7, "spread": 4.0}, "400 °C": {"r²SCAN": -11.0, "PBEsol": -9.7, "RPBE": -8.8, "spread": 2.2}}, "in_r²SCAN": {"start's_distance_from_the_void_Å": 2.2, "at_the_start": {"neighbours": {"Ta": {"count": 8, "shortest_Å": 2.49, "mean_Å": 2.68}}, "charge_e": -1.54, "volume_Å³": 18.9, "moment_μB": 0.0}, "host_atoms_displaced_over_1_Å_at_the_start": {"Si": 1, "Ta": 1}, "rise_in_the_cell's_pressure_on_insertion_GPa": 1.47, "estimated_change_at_a_relaxed_volume_eV": {"solution_energy": -0.06, "barrier": -0.09}, "at_the_top": {"neighbours": {"Ta": {"count": 8, "shortest_Å": 2.31, "mean_Å": 2.6}}, "charge_e": -1.63, "volume_Å³": 17.5, "moment_μB": 0.0, "atoms_near": "Ta -0.97 -1.55 -1.41; Ta 1.86 0.46 1.48; Ta -0.56 2.18 0.91; Ta -1.96 -0.41 1.57; Ta 2.15 -0.85 -1.12; Ta 1.19 1.83 -1.46; Ta 0.23 -2.61 1.21; Ta -2.19 1.27 -1.71; Ta -0.23 -0.06 -3.53"}, "moving_most_across_the_top": "the guest", "at_the_end": {"neighbours": {"Ta": {"count": 8, "shortest_Å": 2.33, "mean_Å": 2.59}}, "charge_e": -1.66, "volume_Å³": 17.2, "moment_μB": 0.0}, "jump_Å": 3.67, "neighbours_left_behind": 5, "other_atoms_that_moved_over_1_Å": ["Ta 1.1"], "band": [[0.0, 0.0], [0.0, 0.09], [0.0, 0.15], [0.4, 0.61], [1.0, 1.16], [1.6, 1.5], [2.1, 2.18], [2.6, 2.61], [3.0, 2.86], [3.3, 2.95], [3.7, 2.86]], "other_bands'_tops_eV": ["2.98", "3.01", "2.28 (unfinished)", "3.18 (unfinished)", "3.40 (unfinished)"], "proposed_paths_that_gave_no_band": 1, "moved_with_spin": false, "rise_in_the_cell's_pressure_from_start_to_top_GPa": 0.89}, "notes_on_the_results": {"doubts": ["Another band, which didn't settle, lay lower."]}}, {"cell": 2, "solution_energy_eV": {"r²SCAN": -0.83, "PBEsol": -0.95, "RPBE": -0.69}, "barrier_eV": {"r²SCAN": 0.74, "PBEsol": 0.75, "RPBE": 0.73}, "top_over_the_element_eV": {"r²SCAN": -0.08, "PBEsol": -0.2, "RPBE": 0.04}, "end_over_start_eV": {"r²SCAN": -0.92, "PBEsol": -0.97, "RPBE": -0.89}, "log10_of_the_hop's_rate_per_s": {"100 °C": {"r²SCAN": 2.8, "PBEsol": 2.8, "RPBE": 3.1, "spread": 0.3}, "400 °C": {"r²SCAN": 7.6, "PBEsol": 7.5, "RPBE": 7.7, "spread": 0.2}}, "host_settled_by_eV": {"r²SCAN": 0.09}, "in_r²SCAN": {"start's_distance_from_the_void_Å": 2.6, "at_the_start": {"neighbours": {"Si": {"count": 1, "shortest_Å": 2.57, "mean_Å": 2.57}, "Ta": {"count": 6, "shortest_Å": 2.32, "mean_Å": 2.46}}, "charge_e": -1.64, "volume_Å³": 17.3, "moment_μB": 0.0, "atoms_near": "Ta 2.18 0.68 -0.42; Ta -2.34 0.12 0.01; Ta 0.51 -2.37 -0.45; Ta -0.50 2.37 -0.65; Ta -0.17 -1.23 2.18; Si -0.88 1.41 1.97; Ta -0.39 -0.44 -2.53; Ta 1.86 2.06 1.97; Si 2.95 -1.74 0.06"}, "host_atoms_displaced_over_1_Å_at_the_start": {}, "rise_in_the_cell's_pressure_on_insertion_GPa": 1.63, "estimated_change_at_a_relaxed_volume_eV": {"solution_energy": -0.07, "barrier": -0.01}, "at_the_top": {"neighbours": {"Ta": {"count": 6, "shortest_Å": 2.29, "mean_Å": 2.5}}, "charge_e": -1.54, "volume_Å³": 17.9, "moment_μB": 0.0}, "moving_most_across_the_top": "the guest", "at_the_end": {"neighbours": {"Ta": {"count": 7, "shortest_Å": 2.39, "mean_Å": 2.54}}, "charge_e": -1.65, "volume_Å³": 17.8, "moment_μB": 0.0}, "jump_Å": 2.89, "neighbours_left_behind": 4, "other_atoms_that_moved_over_1_Å": [], "band": [[0.0, 0.0], [0.5, 0.36], [1.0, 0.77], [1.5, 0.53], [1.8, 0.57], [2.2, 0.54], [2.4, 0.31], [2.6, -0.38], [2.9, -0.87]], "other_bands'_tops_eV": ["0.77", "0.96", "1.52", "0.96 (unfinished)", "1.52 (unfinished)"], "moved_with_spin": false, "rise_in_the_cell's_pressure_from_start_to_top_GPa": 0.14}}, {"cell": 3, "solution_energy_eV": {"r²SCAN": -2.1, "PBEsol": -2.16, "RPBE": -1.79}, "barrier_eV": {"r²SCAN": 1.15, "PBEsol": 1.13, "RPBE": 1.11}, "top_over_the_element_eV": {"r²SCAN": -0.95, "PBEsol": -1.03, "RPBE": -0.68}, "end_over_start_eV": {"r²SCAN": -0.36, "PBEsol": -0.36, "RPBE": -0.39}, "log10_of_the_hop's_rate_per_s": {"100 °C": {"r²SCAN": -2.6, "PBEsol": -2.4, "RPBE": -2.1, "spread": 0.5}, "400 °C": {"r²SCAN": 4.6, "PBEsol": 4.7, "RPBE": 4.8, "spread": 0.2}}, "in_r²SCAN": {"start's_distance_from_the_void_Å": 0.7, "at_the_start": {"neighbours": {"Ta": {"count": 8, "shortest_Å": 2.41, "mean_Å": 2.55}}, "charge_e": -1.72, "volume_Å³": 16.7, "moment_μB": 0.0}, "host_atoms_displaced_over_1_Å_at_the_start": {}, "rise_in_the_cell's_pressure_on_insertion_GPa": 1.24, "estimated_change_at_a_relaxed_volume_eV": {"solution_energy": -0.04, "barrier": -0.03}, "at_the_top": {"neighbours": {"Ta": {"count": 6, "shortest_Å": 2.37, "mean_Å": 2.46}}, "charge_e": -1.56, "volume_Å³": 18.3, "moment_μB": 0.0}, "moving_most_across_the_top": "the guest", "at_the_end": {"neighbours": {"Ta": {"count": 8, "shortest_Å": 2.39, "mean_Å": 2.56}}, "charge_e": -1.73, "volume_Å³": 16.3, "moment_μB": 0.0}, "jump_Å": 3.34, "neighbours_left_behind": 5, "other_atoms_that_moved_over_1_Å": [], "band": [[0.0, 0.0], [0.2, 0.78], [0.9, 1.24], [1.5, 1.09], [2.2, 0.89], [2.6, 0.83], [3.0, 0.63], [3.2, -0.07], [3.3, -0.43]], "other_bands'_tops_eV": ["1.24", "1.24", "1.94 (unfinished)", "1.96 (unfinished)"], "moved_with_spin": false, "rise_in_the_cell's_pressure_from_start_to_top_GPa": 0.45}}, {"cell": 3, "doubts": ["Some of these results are doubtful; see the notes after them."], "solution_energy_eV": {"r²SCAN": -0.81, "PBEsol": -0.99, "RPBE": -0.68}, "barrier_eV": {"r²SCAN": 0.79, "PBEsol": 0.81, "RPBE": 0.69}, "top_over_the_element_eV": {"r²SCAN": -0.02, "PBEsol": -0.18, "RPBE": 0.0}, "end_over_start_eV": {"r²SCAN": -1.11, "PBEsol": -1.03, "RPBE": -0.99}, "log10_of_the_hop's_rate_per_s": {"100 °C": {"r²SCAN": 2.2, "PBEsol": 2.0, "RPBE": 3.6, "spread": 1.6}, "400 °C": {"r²SCAN": 7.2, "PBEsol": 7.1, "RPBE": 8.0, "spread": 0.9}}, "in_r²SCAN": {"start's_distance_from_the_void_Å": 0.3, "at_the_start": {"neighbours": {"Si": {"count": 1, "shortest_Å": 2.51, "mean_Å": 2.51}, "Ta": {"count": 7, "shortest_Å": 2.37, "mean_Å": 2.52}}, "charge_e": -1.63, "volume_Å³": 16.1, "moment_μB": 0.0}, "host_atoms_displaced_over_1_Å_at_the_start": {}, "rise_in_the_cell's_pressure_on_insertion_GPa": 1.49, "estimated_change_at_a_relaxed_volume_eV": {"solution_energy": -0.06, "barrier": -0.04}, "at_the_top": {"neighbours": {"Ta": {"count": 6, "shortest_Å": 2.4, "mean_Å": 2.48}}, "charge_e": -1.52, "volume_Å³": 17.3, "moment_μB": 0.0}, "moving_most_across_the_top": "Si, 3.3 Å from the guest", "at_the_end": {"neighbours": {"Ta": {"count": 9, "shortest_Å": 2.47, "mean_Å": 2.65}}, "charge_e": -1.61, "volume_Å³": 17.0, "moment_μB": 0.0}, "jump_Å": 2.48, "neighbours_left_behind": 4, "other_atoms_that_moved_over_1_Å": ["Si 2.8"], "band": [[0.0, 0.0], [0.2, 0.15], [0.4, 0.33], [0.5, 0.78], [0.6, 0.56], [1.7, -0.01], [2.5, -1.2]], "other_bands'_tops_eV": ["0.78", "0.78", "1.98 (unfinished)"], "moved_with_spin": false, "rise_in_the_cell's_pressure_from_start_to_top_GPa": 0.46}, "notes_on_the_results": {"doubts": ["The motion across the top is chiefly that of other atoms, so the barrier of the hopping atom's own step may differ."]}}], "run_times": ["a search for paths on the learned potential PET-MAD-S 1.6 (101 atoms): 2,656 s on 16 vCPUs (Intel Xeon).", "r²SCAN relaxations and elastic bands in our DFT code, for a guest in a void, 15 runs (101 atoms): 53 to 144 s each on one H100.", "searches for saddles and their ends with a learned potential, and not DFT, 7 runs (101 atoms): 31 to 139 s each on one shared H100.", "searches for lower electronic states, and single points in r²SCAN, PBEsol and RPBE, in our DFT code, 8 runs (100 to 101 atoms): 50 to 147 s each on one H100.", "a search for paths on the learned potential PET-MAD-S 1.6, 2 runs (101 atoms): 1,230 to 1,358 s each on 4 vCPUs (Intel Xeon).", "r²SCAN relaxation of an element's crystal in our DFT code (4 atoms): 27 s on 8 vCPUs (AMD EPYC).", "PBEsol relaxation of an element's crystal in our DFT code (4 atoms): 21 s on 8 vCPUs (AMD EPYC).", "RPBE relaxation of an element's crystal in our DFT code (4 atoms): 36 s on 8 vCPUs (AMD EPYC).", "searches for lower electronic states, and single points in r²SCAN, PBEsol and RPBE, in our DFT code, 2 runs (100 atoms): 44 to 47 s each on one H200."]}